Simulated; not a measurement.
{"formula": "Na6O(SeO4)2", "space_group": "Fm-3m", "property": "electric field gradients and quadrupole couplings", "method": {"name": "r²SCAN", "program": "dft", "known_error": "In our tests on 74 crystals, 83 quadrupole couplings of various elements lay typically 10% from the measured ones, and within 25% four times in five, though small ones can be far off."}, "notes": ["The gradients are for atoms at rest. Vzz is the tensor's principal value of largest size. A coupling is the size of eQVzz/h, for the isotope's tabulated quadrupole moment Q (Stone, IAEA, INDC(NDS)-0833, 2021). A site's number counts its element's sites in the structure's order.", "The remaining notes are on the crystal's structure and ground state.", "The gap in r²SCAN is typically 20 to 30% too narrow, by our tests."], "caution": "The crystal's structure or ground state is in some doubt; see the notes after the results.", "values": {"sites": {"Na": {"Vzz_1e21_V_per_m2": -0.98, "asymmetry": 0.0, "Vzz_axis": "along ⟨100⟩ (towards a neighbouring O)", "isotope": "23Na", "quadrupole_coupling_size_MHz": 2.47, "highest_NQR_line_MHz": 1.24}, "Se": {"Vzz_1e21_V_per_m2": 0.0}, "O1": {"Vzz_1e21_V_per_m2": 0.0}, "O2": {"Vzz_1e21_V_per_m2": 16.9, "asymmetry": 0.0, "isotope": "17O", "quadrupole_coupling_size_MHz": 10.5, "highest_NQR_line_MHz": 3.14}}}, "structure": {"cell": {"a": 9.894}, "sites": [["Na", "24e", 0.2369, 0, 0], ["Se", "8c", 0.25, 0.25, 0.25], ["O", "4a", 0, 0, 0], ["O", "32f", 0.346, 0.346, 0.346]], "relaxed_in": "r²SCAN", "starting_structure": "a calculated one from the Open Quantum Materials Database"}, "ground_state": {"method": "r²SCAN", "program": "dft", "energy_above_hull_meV_per_atom": 14, "magnetic_order": "none"}, "notes_on_the_results": {"notes": ["Among the atoms of Na, Vzz lies along 3 different directions.", "The remaining notes are on the crystal's structure and ground state.", "Another structure of this formula, one from the Materials Project in space group Pnma, lies 11 meV per atom below the crystal."]}, "run_times": {"this_property": ["r²SCAN single point with electric field gradients (17 atoms, 6×6×6 k-mesh): 11 s on 4 vCPUs (Intel Xeon)."]}}